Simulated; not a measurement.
{"formula": "GeO2", "space_group": "I-4m2", "property": "elastic stiffness", "method": {"name": "r²SCAN, from the stresses under strains of about 1% with the atoms relaxed, at 0 K", "program": "dft", "known_error": "In our tests of r²SCAN on semiconductors and insulators without moments, the bulk modulus was typically 6% from the measured one (167 crystals), and the shear modulus 4%, mostly too high (57)."}, "notes": ["The constants are the independent ones, in Voigt's notation, with x along a and y in the plane of a and b.", "The first three moduli are a polycrystal's, as Hill's means of Reuss's and Voigt's bounds, and they give the sound speeds and the Debye temperature. The hydrostatic bulk modulus is a single crystal's, in the limit of zero pressure. The minimum conductivity is Cahill's estimate of what vibrations alone would carry in the same solid fully disordered, at high temperature, and isn't the crystal's.", "An elastically stable crystal can still have unstable vibrations.", "The remaining notes are on the crystal's structure and ground state.", "The gap in r²SCAN is typically 20 to 30% too narrow, by our tests."], "values": {"bulk_modulus_GPa": 27.5, "shear_modulus_GPa": 18.3, "young_modulus_GPa": 45.0, "poisson_ratio": 0.23, "elastically_stable": true, "elastic_constants_GPa": {"C11": 52.1, "C12": 29.1, "C13": 11.9, "C33": 43.3, "C44": 23.4, "C66": 16.8}, "density_g_per_cm3": 3.38, "hydrostatic_bulk_modulus_GPa": 26.9, "bulk_modulus_bounds_GPa": [26.9, 28.1], "shear_modulus_bounds_GPa": [17.6, 19.0], "universal_anisotropy_index": 0.45, "bulk_over_shear_modulus": 1.5, "young_moduli_along_x_y_z_GPa": [35.2, 35.2, 39.8], "linear_compressibilities_along_x_y_z_per_TPa": [9.71, 9.71, 17.8], "longitudinal_sound_speed_km_per_s": 3.92, "transverse_sound_speed_km_per_s": 2.33, "mean_sound_speed_km_per_s": 2.58, "debye_temperature_K": 298, "minimum_lattice_thermal_conductivity_W_per_m_K": 0.72}, "measured": ["Measured on GeO2 (tetragonal, P42/mnm): Debye temperature 870 K.", "Measured on GeO2 (rutile, P42/mnm): Debye temperature 773.3 K (293 K, from elastic constants, Hill average of single-crystal elastic constants, ultrasonic pulse).", "Measured on GeO2 (amorphous): Poisson's ratio 0.192.", "Measured on GeO2 (amorphous): Poisson's ratio 0.21.", "Measured on GeO2 (amorphous): Young's modulus 43 GPa.", "Measured on GeO2 (amorphous, vitreous): Young's modulus 43.3 GPa (298 K).", "Measured on GeO2 (amorphous, glass): Young's modulus 43.3 GPa.", "Measured on GeO2 (rutile, P42/mnm): bulk modulus 258 GPa (K' assumed 7).", "Measured on GeO2 (amorphous): bulk modulus 24 GPa (adiabatic).", "Measured on GeO2 (phase not stated): density 4.228 g/cm³ (given as specific gravity).", "Measured on GeO2 (tetragonal, P42/mnm): density 6.239 g/cm³ (298 K).", "Measured on GeO2 (rutile, P42/mnm): density 6.286 g/cm³ (293 K, X-ray).", "Measured on GeO2 (rutile, P42/mnm): longitudinal speed of sound 8.56 km/s (298 K).", "Measured on GeO2 (amorphous): longitudinal speed of sound 3.61 km/s (290 K).", "Measured on GeO2 (amorphous, vitreous): shear modulus 18.1 GPa (298 K).", "Measured on GeO2 (amorphous): shear modulus 18 GPa.", "Measured on GeO2 (amorphous, vitreous): shear modulus 18.9 GPa (77 K).", "Measured on GeO2 (amorphous): transverse speed of sound 2.21 km/s (290 K).", "Measured on GeO2 (rutile, P42/mnm): transverse speed of sound 4.9 km/s (298 K)."], "structure": {"cell": {"a": 9.017, "c": 5.05}, "sites": [["Ge", "8g", 0.175, 0.175, 0], ["O", "8h", 0.1937, 0.6937, 0.25], ["O", "8i", 0.1967, 0, 0.1439]], "relaxed_in": "r²SCAN", "starting_structure": "a calculated one from the Alexandria database"}, "ground_state": {"method": "r²SCAN", "program": "dft", "energy_above_hull_meV_per_atom": 86, "magnetic_order": "none"}, "notes_on_the_results": {"notes": ["The remaining notes are on the crystal's structure and ground state.", "The crystal's relaxation began in space group I-4 with 12 atoms in the primitive cell, and ended within 0.03 Å of the higher symmetry of space group I-4m2.", "The crystal lies 86 meV per atom above another structure of this formula, one from the Materials Project in space group P4_2/mnm."]}, "run_times": {"this_property": ["r²SCAN relaxation in a fixed cell for the elastic constants, 5 runs (12 atoms, 96 k-points): from 7 s (1 step) to 38 s (5 steps) on 16 vCPUs (Intel Xeon), summing to 2.0 min."]}}